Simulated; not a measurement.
{"formula": "Y2Ni2O7", "space_group": "Fd-3m", "property": "infrared spectrum", "method": {"name": "r²SCAN+U (U = 2.4 eV on Ni), from the harmonic vibrations at Γ and the Born charges", "program": "dft", "known_error": "In our tests of r²SCAN on 200 measured infrared and Raman lines of 41 crystals, half of the frequencies were within 1.6% and nine in ten within 7%, soft ones worst, but no intensity was compared with a measurement."}, "notes": ["By symmetry, the optical modes are A1g + Eg + 4T2g, seen in Raman spectra alone; 7T1u, seen in infrared spectra alone; and 3A2u + 3Eu + 2T1g + 4T2u, seen in neither.", "The lines are at their harmonic, transverse frequencies. Stability away from Γ wasn't calculated. Intensities are areas, averaged over directions and for a mole of the formula as it's written. A relative one has the largest as 100, and is null where symmetry forbids the line. Only the main shares of the kinetic energy are given. A line with no motion named may still stretch bonds.", "The remaining notes are on the crystal's structure and ground state.", "In a compound of low-spin Fe, Co or Ni without moments, the gap in r²SCAN+U can be too wide as well as too narrow."], "structure": {"origin_choice": 2, "cell": {"a": 9.81}, "sites": [["Y", "16c", 0, 0, 0], ["Ni", "16d", 0.5, 0.5, 0.5], ["O", "8a", 0.125, 0.125, 0.125], ["O", "48f", 0.4217, 0.125, 0.125]], "relaxed_in": "r²SCAN+U (U = 2.4 eV on Ni)", "starting_structure": "a calculated one from the Alexandria database"}, "values": {"infrared_active_lines": 7, "strongest_line_cm-1": 564, "its_intensity_km_per_mol": 4639, "total_intensity_km_per_mol": 8433, "highest_polar_longitudinal_frequency_cm-1": 637, "lines": [{"frequency_cm-1": 76, "symmetry": "T2u", "relative_intensity": null, "raman_active": false, "kinetic_energy": "Y 95%"}, {"frequency_cm-1": 139, "symmetry": "Eu", "relative_intensity": null, "raman_active": false, "kinetic_energy": "Y 86%"}, {"frequency_cm-1": 161, "symmetry": "T1u", "relative_intensity": 16, "raman_active": false, "kinetic_energy": "Y 46%, Ni 37%, O 17%"}, {"frequency_cm-1": 197, "symmetry": "T1u", "relative_intensity": 5, "raman_active": false, "kinetic_energy": "Y 85%"}, {"frequency_cm-1": 264, "symmetry": "T2u", "relative_intensity": null, "raman_active": false, "kinetic_energy": "Ni 70%, O 27%"}, {"frequency_cm-1": 284, "symmetry": "T1g", "relative_intensity": null, "raman_active": false, "kinetic_energy": "O 100%"}, {"frequency_cm-1": 295, "symmetry": "Eu", "relative_intensity": null, "raman_active": false, "kinetic_energy": "Ni 54%, O 32%"}, {"frequency_cm-1": 298, "symmetry": "T1u", "relative_intensity": 0, "raman_active": false, "kinetic_energy": "Ni 57%, O 37%"}, {"frequency_cm-1": 314, "symmetry": "A2u", "relative_intensity": null, "raman_active": false, "kinetic_energy": "Ni 72%, O 20%", "motion": "stretches Ni–O"}, {"frequency_cm-1": 350, "symmetry": "T2g", "relative_intensity": null, "raman_active": true, "kinetic_energy": "O 100%"}, {"frequency_cm-1": 368, "symmetry": "T2u", "relative_intensity": null, "raman_active": false, "kinetic_energy": "O 75%, Ni 23%"}, {"frequency_cm-1": 376, "symmetry": "T1u", "relative_intensity": 17, "raman_active": false, "kinetic_energy": "O 72%, Ni 27%"}, {"frequency_cm-1": 400, "symmetry": "A2u", "relative_intensity": null, "raman_active": false, "kinetic_energy": "Y 90%"}, {"frequency_cm-1": 426, "symmetry": "Eg", "relative_intensity": null, "raman_active": true, "kinetic_energy": "O 100%"}, {"frequency_cm-1": 474, "symmetry": "T2g", "relative_intensity": null, "raman_active": true, "kinetic_energy": "O 100%"}, {"frequency_cm-1": 504, "symmetry": "T1u", "relative_intensity": 29, "raman_active": false, "kinetic_energy": "O 79%"}, {"frequency_cm-1": 533, "symmetry": "A1g", "relative_intensity": null, "raman_active": true, "kinetic_energy": "O 100%"}, {"frequency_cm-1": 550, "symmetry": "A2u", "relative_intensity": null, "raman_active": false, "kinetic_energy": "O 80%, Ni 19%"}, {"frequency_cm-1": 553, "symmetry": "T1g", "relative_intensity": null, "raman_active": false, "kinetic_energy": "O 100%", "motion": "stretches Ni–O"}, {"frequency_cm-1": 555, "symmetry": "T1u", "relative_intensity": 16, "raman_active": false, "kinetic_energy": "O 87%"}, {"frequency_cm-1": 563, "symmetry": "Eu", "relative_intensity": null, "raman_active": false, "kinetic_energy": "O 63%, Ni 37%", "motion": "stretches Ni–O"}, {"frequency_cm-1": 564, "symmetry": "T1u", "relative_intensity": 100, "raman_active": false, "kinetic_energy": "O 70%, Ni 30%", "motion": "stretches Ni–O"}, {"frequency_cm-1": 595, "symmetry": "T2u", "relative_intensity": null, "raman_active": false, "kinetic_energy": "O 93%", "motion": "stretches Ni–O"}, {"frequency_cm-1": 619, "symmetry": "T2g", "relative_intensity": null, "raman_active": true, "kinetic_energy": "O 100%"}, {"frequency_cm-1": 633, "symmetry": "T2g", "relative_intensity": null, "raman_active": true, "kinetic_energy": "O 100%", "motion": "stretches Ni–O"}]}, "ground_state": {"method": "r²SCAN+U", "program": "dft", "energy_above_hull_meV_per_atom": 66, "magnetic_order": "none"}, "notes_on_the_results": {"notes": ["The Born charges, as means over directions and each element's atoms, are 3.75 for Y, 3.09 for Ni and −1.96 for O. A flat surface's strongest phonon polariton, at which the permittivity is −1, lies at 631 cm⁻¹."]}, "run_times": {"this_property": ["r²SCAN+U DFPT Γ-point phonons, permittivity and Born charges with their ground state (22 atoms, 5×5×5 k-mesh, 8×8×8 k-mesh for the field's response in a reduced basis): 12 min on 16 vCPUs (AMD EPYC)."]}}